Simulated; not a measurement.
{"formula": "Ba2SrPuO6", "space_group": "P2_1/c", "property": "Bader charges", "method": {"name": "r²SCAN+U (U = 1 eV on Pu), with Bader's analysis of the density", "program": "our DFT code", "known_error": "In our tests on over 100 crystals, our DFT code's and VASP's mean charges of an element differed by 0.01 e in the median, and by about 0.3 e at most, in perchlorates, where our DFT code's match a calculation with all the electrons."}, "notes": ["A Bader charge is not an oxidation state: in a salt it's usually smaller, and in an alloy it also counts how the atoms share the space.", "Our own script averages the atoms' charges, and gives any maximum of the density on a bond between two like atoms of a non-metal or metalloid to those atoms.", "The values leave out spin–orbit coupling.", "The remaining notes are on the crystal's structure and ground state.", "With spin–orbit coupling a gap in r²SCAN+U is usually too narrow, so it needn't be nearer the real one than the gap without.", "r²SCAN+U can choose the wrong magnetic order, or give one to a crystal that really has none."], "caution": "The crystal's structure or ground state is in some doubt; see the notes after the results.", "structure": {"cell": {"a": 6.23, "b": 6.259, "c": 10.737, "beta": 124.93}, "sites": [["Ba", "4e", 0.2558, 0.0328, 0.7497], ["Sr", "2a", 0, 0, 0], ["Pu", "2d", 0.5, 0, 0.5], ["O", "4e", 0.1881, 0.0286, 0.2729], ["O", "4e", 0.2746, 0.6895, 0.039], ["O", "4e", 0.3596, 0.2344, 0.0492]], "relaxed_in": "r²SCAN+U (U = 1 eV on Pu)", "starting_structure": "a calculated one from the Alexandria database"}, "values": {"mean_charges_e": {"Ba": 1.58, "Sr": 1.6, "Pu": 2.63, "O": -1.23}, "mean_basin_volumes_Å3": {"Ba": 24.5, "Sr": 16.1, "Pu": 13.6, "O": 15.5}}, "ground_state": {"method": "r²SCAN+U", "program": "our DFT code", "energy_above_hull_meV_per_atom": 0, "magnetic_order": "antiferromagnetic"}, "notes_on_the_results": {"notes": ["The remaining notes are on the crystal's structure and ground state.", "The ground state's moments on plutonium are the spins alone, without the orbital moments that spin–orbit coupling brings. The real moments on plutonium, and their order, may be quite different, or they may vanish.", "The ground state's band edges weren't searched for again with spin–orbit coupling, so its gap with that may be too wide."]}, "run_times": {"this_property": ["Our DFT code, r²SCAN+U single point with Bader charges (40 atoms, 54 k-points, spin-polarised): 2.0 min on 16 vCPUs (Intel Xeon)."]}}